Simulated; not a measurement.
{"formula": "Yb3GaC", "space_group": "Pm-3m", "property": "plasma frequency and Fermi velocity", "method": {"name": "r²SCAN", "program": "The DFT code and BoltzTraP2 26.3.1", "known_error": "In our tests on 28 metals, its plasma frequencies missed the measured ones by 13% in the median and were mostly too high, most of all in the magnets Fe and FeSn, at 1.7 and 2.6 times the measured."}, "notes": ["BoltzTraP2 interpolated the bands from 85 irreducible k-points. The sums over the Fermi surface are at 300 K, without spin–orbit coupling. The plasma frequency is Drude's, unscreened. All electrons are taken to have one mean free path λ, which isn't calculated. Correlations that make electrons heavier are left out.", "These are the figures of the magnetic order that is given, and can change much with that order.", "The remaining notes are on the crystal's structure and ground state.", "r²SCAN binds trivalent Yb too weakly, by about 0.6 eV for each Yb atom beyond its usual error, and divalent YbCl₂ by 0.4, in our tests against measurement. It also puts Yb's filled 4f levels too high, which narrows the gap of a compound of divalent Yb or closes it."], "caution": "The crystal's structure or ground state is in some doubt; see the notes after the results.", "values": {"plasma_frequency_eV": 2.65, "rms_fermi_velocity_1e5_m_per_s": 1.61, "resistivity_times_mean_free_path_1e-16_ohm_m2": 14.6, "spin_polarisation_of_current_percent": -5}, "structure": {"cell": {"a": 4.813}, "sites": [["Yb", "3c", 0, 0.5, 0.5], ["Ga", "1a", 0, 0, 0], ["C", "1b", 0.5, 0.5, 0.5]], "relaxed_in": "r²SCAN", "starting_structure": "a calculated one from the Materials Project"}, "ground_state": {"method": "r²SCAN", "program": "dft", "energy_above_hull_meV_per_atom": 112, "magnetic_order": "ferromagnetic", "kind_of_order_is_decided_in_this_method": false}, "notes_on_the_results": {"notes": ["The mean plasma frequency is 1.82 eV for the majority spin and 1.92 eV for the minority spin, which add in squares. In these sums the two spins have 0.26 and 2.04 states per eV and atom, with root-mean-square velocities of 3.28 and 1.24 × 10⁵ m/s. With one relaxation time, the current's spin polarisation is 5%, in favour of the minority spin.", "The remaining notes are on the crystal's structure and ground state.", "The magnetic order is undecided, since the lowest states are too close to rank with confidence. DFT often gives a metal weak moments that the real one lacks, so this one's may not be real.", "Spin–orbit coupling takes the ground state's density of states at the Fermi level from 2.21 to 3.07 per eV per atom. So large a change may come from a sharp peak, and is then unreliable."]}, "run_times": {"this_property": ["r²SCAN single point with band energies, 2 runs (5 atoms, 1,024 k-points, spin-polarised): 50 s (bands at 40 k-points) and 52 s (bands at 85 k-points) on 4 vCPUs (AMD EPYC).", "r²SCAN single point with band energies (5 atoms, 1,024 k-points, bands at 320 k-points, spin-polarised): 29 s on 16 vCPUs (AMD EPYC).", "BoltzTraP2, band interpolation and Boltzmann transport, 2 runs (5 atoms, 23 bands): 6 s (40 irreducible k-points) and 7 s (85 irreducible k-points) on 4 vCPUs (AMD EPYC).", "Together these used 15 vCPU-minutes."]}}